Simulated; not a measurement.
{"series": "The residual resistivity of Ru2Al3 (Os2Al3 type) with Al on sites of Ru", "what_changes": "their number", "about": "These values are gathered from the members' own records, and the series may have further members that aren't given here. A pair of members is compared in the methods that have both. The methods disagree on it if two put it in opposite orders, each by more than any stated margin, and it's otherwise too close to tell if one is within that margin. Signs are counted likewise. A percentage is null where the mean size is within the margin. Agreement between methods doesn't show that they're right.", "quantities": [{"quantity": "the residual resistivity, in µΩ·cm", "methods_and_checks": ["The Kubo–Greenwood formula on plane-wave DFT in VASP, with our own extrapolation from an added scattering rate η to none, in three random supercells of about 200 sites, with their atoms at rest after relaxations by a learned potential and then PBEsol. The cells' scatter leaves a value unsure by several per cent or more, in all the methods alike, so close members' order is unsure. We didn't calculate whether a crystal would hold so much disorder. We compared about 680 of our results with about 3 defects for each 100 sites, in PBEsol, with the dilute limit by another method and program, which they needn't match exactly. In hosts with ample carriers, about 530 defects with no spin gave a median of 0.99 times that limit, with four fifths between 0.78 and 1.22 times, and all between 0.3 and 2.5. Another 70 weak scatterers, whose limit is under 5 µΩ·cm, gave 0.8 to 2.3 times, and 34 that were run with spin 0.2 to 1.9. In semimetals and other hosts with few carriers, 46 gave 0.1 to 3.3 times. That leaves out the cases that we call unresolved and ten whose guests lay in another place, and no larger amount was compared. The functionals share these errors, so their spread is no bound on them. This method narrowly passed its lab check on crystals. r²SCAN (or PBEsol, for three with moments) was off by a factor of 1.32 on average, where our limit for passing is 1.35, against the measured residual resistivities of 21 crystals with 2 to 26% of vacancies or solutes. It gave 0.6 to 1.3 times the measured value, but 3.5 times for one nitride whose perfect crystal is unstable. It put in the right order all ten pairs that differ only in amount, and whose measured values differ by over 20%. None had interstitials or exchanged atoms, and none was of NiAl, TiN, Ru, Mo, Rh or Ir."], "members": [{"member": "3.0 for each 100 of all its sites, which is 8% of its Ru sites", "note": "In r²SCAN, PBEsol and LDA the cells differ so much that the value is over 15% unsure.", "r²SCAN": 101.0, "PBEsol": 101.0, "LDA": 101.0}, {"member": "6.0 for each 100 of all its sites, which is 15% of its Ru sites", "r²SCAN": 196.0, "PBEsol": 193.0, "LDA": 192.0}, {"member": "12.0 for each 100 of all its sites, which is 30% of its Ru sites", "note": "Above about 300 µΩ·cm, localisation and the functionals' too small gaps matter, so the true value may be far higher.", "r²SCAN": 354.0, "PBEsol": 327.0, "LDA": 322.0}], "agreement": {"margin": 2.0, "all methods": {"on_each_member's_sign": {"agree": 3, "disagree": 0}, "on_each_pair's_order": {"agree": 3, "disagree": 0}}, "PBEsol against r²SCAN": {"on_each_member's_sign": {"agree": 3, "disagree": 0}, "on_each_pair's_order": {"agree": 3, "disagree": 0}, "mean_difference": -10.0, "mean_absolute_difference_as_percent_of_the_mean_size": 4.6, "mean_absolute_difference_in_changes_between_members_as_percent_of_their_mean_size": 10.7}, "LDA against r²SCAN": {"on_each_member's_sign": {"agree": 3, "disagree": 0}, "on_each_pair's_order": {"agree": 3, "disagree": 0}, "mean_difference": -12.0, "mean_absolute_difference_as_percent_of_the_mean_size": 5.5, "mean_absolute_difference_in_changes_between_members_as_percent_of_their_mean_size": 12.6}}}]}